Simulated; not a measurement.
{"formula": "KFeZrSe3", "space_group": "P2_1/m", "property": "refractive index and optical absorption", "method": {"name": "r²SCAN+rVV10 by independent particles, moved to HSE06's gap, without excitons, local fields, phonons or spin–orbit coupling", "program": "dft", "known_error": "We have no test on magnets, and in our tests on 54 other crystals with direct gaps over 1.2 eV, it missed the refractive index measured below the gap by 3% on average."}, "notes": ["HSE06 can open a false gap in a magnetic chalcogenide, pnictide or intermetallic compound of V, Cr, Fe, Co or Ni that is really a metal, or make a real gap far too wide: in one of our tests three times the measured one.", "The onsets share the error of HSE06's gap. In our tests on 44 magnetic insulators of 3d metals, HSE06 missed the measured gap, mostly an edge of absorption, by 0.7 eV on average, and was usually too wide.", "The remaining notes are on the crystal's structure and ground state.", "r²SCAN's large moments can open a gap in a chalcogenide or pnictide of Fe, Co or Ni that is really a metal, as FeSe is, though a real gap may also be over twice as wide.", "r²SCAN+rVV10 can choose the wrong magnetic order, or give one to a crystal that really has none."], "caution": "Some of these results are doubtful; see the notes after them.", "structure": {"cell": {"a": 8.693, "b": 3.871, "c": 9.543, "beta": 112.06}, "sites": [["K", "2e", 0.2293, 0.25, 0.2502], ["Fe", "2e", 0.0947, 0.25, 0.6136], ["Zr", "2e", 0.6946, 0.25, 0.1609], ["Se", "2e", 0.1046, 0.25, 0.8706], ["Se", "2e", 0.5321, 0.25, 0.8488], ["Se", "2e", 0.7868, 0.25, 0.4691]], "relaxed_in": "r²SCAN+rVV10", "starting_structure": "a calculated one from the Alexandria database"}, "values": {"refractive_index_at_long_wavelengths": 2.87, "electronic_permittivity": 8.23, "refractive_index_at_589_nm": 3.06, "refractive_index_at_589_nm_by_polarisation": {"at 32° from a": 2.52, "at 54° from c": 3.23, "along b": 3.39}, "birefringence_at_long_wavelengths": 0.62, "birefringence_at_589_nm": 0.875, "abbe_number": null, "onset_of_direct_absorption_at_1_per_μm_eV": 0.9, "onset_above_band_gap_eV": 0.03, "onset_of_direct_absorption_at_10_per_μm_eV": 1.94, "direct_absorption_at_589_nm_per_μm": 15, "efficiency_of_an_ideal_solar_cell_0.5_μm_thick_by_direct_absorption_percent": 26.0}, "ground_state": {"method": "r²SCAN+rVV10", "program": "dft", "energy_above_hull_meV_per_atom": 0, "magnetic_order": "antiferromagnetic"}, "notes_on_the_results": {"notes": ["Every transition is moved up by 0.54 eV, which makes the least direct gap 0.87 eV, as in HSE06. That is also its band gap.", "The transition across r²SCAN+rVV10's least direct gap is weak: its Kane energy 2|p|²/m is 0.02 eV, as a mean over polarisations. That is summed over the 2 transitions within about 0.03 eV of the lowest. The first transition at that point whose mean Kane energy is 1 eV or more lies 1.40 eV higher.", "Some polarisation reaches 1 per μm at 0.87 eV, and at 1.09 eV all of them do, a spread of 0.22 eV. The first polarisation lies at 40° from c and the last along b, 90° apart.", "Up to 8 eV, the mean ε₂, smoothed by 0.1 eV, has peaks of 5.9 at 2.4 eV, 7.4 at 3.3 eV and 7.5 at 6.4 eV.", "Light of 589 nm lies above the direct gap, so the index there is the real part of a complex one, which we haven't tested and which can change fast with the wavelength. The mean index doesn't rise from 656 nm to 486, where it is 3.17 and 2.79, so it has no Abbe number.", "Sunlight (AM1.5G) offers 52.1 mA/cm² above the band gap of 0.87 eV, of which a film 500 nm thick on a mirror, with no reflection at its front, absorbs 48.2. With only the radiative loss of a perfect absorber with that gap, a film's efficiency would be 26.0%. That is as uncertain as the absorption near the edge.", "The shift exceeds the gap that it corrects, so the strength of the absorption near the edge is uncertain. Where that absorption is strong, the index is uncertain too, even at long wavelengths. In a magnet one shift for all transitions is crude, and those within an ion's own shell, which colour many such crystals, are missing."]}, "run_times": {"this_property": ["HSE06 single point with band energies, 3 runs (24 atoms, 18 k-points, bands at 7 k-points, spin-polarised): 1.8 to 1.9 min each on 32 vCPUs (Intel Xeon), summing to 5.6 min.", "PBEsol+U single point, 4 runs (24 atoms, 6 k-points, spin-polarised): 23 to 33 s each on 4 vCPUs (Intel Xeon), summing to 1.9 min.", "PBEsol+U search for the lowest filling of the orbitals (24 atoms, 6 k-points, spin-polarised, light settings): 4.7 min on 4 vCPUs (Intel Xeon).", "r²SCAN+rVV10 single point with independent-particle optics (24 atoms, 80 k-points, 40-point k-mesh for the optics, 319 bands, k·p interpolation between the k-points, spin-polarised): 84 s on 16 vCPUs (AMD EPYC).", "r²SCAN+rVV10 single point with independent-particle optics (24 atoms, 80 k-points, 1 k-point for the optics, 70 empty bands, spin-polarised): 1.9 min on 16 vCPUs (Intel Xeon).", "Together these used 4.3 vCPU-hours."]}}